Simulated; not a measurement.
{"formula": "Sn4OF6", "space_group": "P2_12_12_1", "property": "second-order optical susceptibility", "method": {"name": "r²SCAN perturbation theory to third order, for the electrons at low frequency with the ions held", "program": "The DFT code, with our own scripts for the figures over directions", "known_error": "In our tests on 17 crystals with gaps over 1.5 eV in r²SCAN, a main entry was typically 15% from the one measured with infrared light and at worst 3 times it, in NaNO₂, and small entries were far rougher."}, "notes": ["The response has local fields but no excitons, and keeps r²SCAN's own gap, which is about 3.4 eV on its k-mesh, though a mesh can miss the band edges.", "d is half of χ⁽²⁾, in Voigt's notation with x, y and z along a, b and c. Symmetry, and Kleinman's at low frequency, gives the entries that aren't listed, and all change sign in the inverted crystal.", "A powder's d is Kurtz and Perry's root mean square over orientations, which ignores phase matching. The largest d is a size, without its sign.", "Miller's ratio is the powder's d over the cube of the mean linear susceptibility.", "The values leave out spin–orbit coupling.", "The remaining notes are on the crystal's structure and ground state.", "The gap of a halide in r²SCAN is typically 25 to 35% too narrow, by our tests."], "values": {"powder_d_pm_per_V": 0.38, "largest_d_with_pump_and_harmonic_polarised_alike_pm_per_V": 0.51, "light_polarised_for_that_d": "at θ = 55° from z and φ = 45° from x", "d_pm_per_V": {"d14": -0.45}, "refractive_indices_for_light_polarised": {"along a": 1.845, "along b": 1.847, "along c": 1.857}, "miller_ratio_pm_per_V": 0.027}, "structure": {"cell": {"a": 4.944, "b": 10.813, "c": 16.081}, "sites": [["Sn", "4a", 0.0374, 0.0288, 0.1911], ["Sn", "4a", 0.0357, 0.7004, 0.681], ["Sn", "4a", 0.0367, 0.9118, 0.5138], ["Sn", "4a", 0.1404, 0.3064, 0.5912], ["O", "4a", 0.1652, 0.8685, 0.6332], ["F", "4a", 0.1326, 0.7879, 0.7954], ["F", "4a", 0.1481, 0.2373, 0.9662], ["F", "4a", 0.1507, 0.5261, 0.4255], ["F", "4a", 0.153, 0.7205, 0.2978], ["F", "4a", 0.1988, 0.1209, 0.6194], ["F", "4a", 0.2284, 0.7641, 0.9644]], "relaxed_in": "r²SCAN", "starting_structure": "a calculated one from the Materials Project"}, "ground_state": {"method": "r²SCAN", "program": "dft", "energy_above_hull_meV_per_atom": 0, "magnetic_order": "none"}, "run_times": {"this_property": ["r²SCAN DFPT Raman tensors and χ⁽²⁾ with their ground state (44 atoms, 8 k-points, 16-point k-mesh for the density and further k-points of its own for the field's response): 5.5 min on 16 vCPUs (AMD EPYC)."]}}